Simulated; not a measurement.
{"what": "The passage of one Ta atom through monolayer 1H-MoTe₂ with no defect.", "series": ["Metals through monolayer 1H-MoTe₂ with no defect (the metal changes)", "Ta through openings in monolayer 1H-MoTe₂ (the opening changes)", "Ta through sheets with no defect (the sheet changes)"], "method": "Plane-wave PAW DFT in our DFT code, with a smooth cutoff about 450 eV, Gaussian smearing of 0.01 eV, a dipole correction and a search for lower electronic states at each minimum and top. Structures, and every value that names no other method, are from r²SCAN+rVV10 on Γ alone, at its own lattice constant. The values of HSE06+rVV10, rev-vdW-DF2, RPBE are single points at those structures, and not their own minima or saddles. HSE06's rVV10 has our DFT code's own fitted damping. RPBE has no dispersion. Each value under energies includes the change that r²SCAN+rVV10 gave on a Γ-centred 3×3 k-mesh. The periodic cell is neutral, with one guest, and the sheet free-standing, with no substrate, metal film or field. Energies are static, with no zero-point or thermal terms, and with collinear spin and no spin–orbit coupling.", "search": "The learned potential PET-MAD-S 1.6 proposed the structures: it dropped the atom on up to ten spots of each face (or of one, where they're alike) and put it at 16 random places in the sheet, all within 2.6 Å of the cell's middle, and relaxed 14 ways through, of which 1 had its minima relaxed in DFT. The minima and tops given here were then relaxed in r²SCAN+rVV10, with every atom free and the cell fixed, the tops by a climbing elastic band. The atom was also dropped on any of the usual sites that those lacked in r²SCAN+rVV10 itself. The path is the lowest over all those hops, which may be joined through copies by symmetry. Hops that looked far lower than the highest weren't climbed. No path was tried on which the atom stays behind in place of one of the sheet's, so a lower route may exist. The landings and the path were chosen on the coarser k-mesh. In choosing the deepest minimum, one more within 0.15 eV of the lowest was also compared on the finer one.", "lab_check": "The barriers are unchecked, as we found no measured one for a metal's passage through a known opening. Against related measurements, mostly on supported sheets or bulk crystals, r²SCAN+rVV10 missed two of our marks. Taking a top under the free atom's energy plus 0.3 eV as passable, it gave 4 of 5 reported outcomes (3 of them inferred with DFT's help), but not the only one that was blocked, Au at bilayer silica. For K on graphene it gave a binding 46% (0.46 eV) stronger, and a height just over 7% lower, than those on graphite, against marks of 25% and 7%. It met our marks on 6 bond lengths in graphene's holes (1.2% off on average; 4 are EXAFS fits of N-doped carbon powders) and on adatoms' sites and magnetism (5 of 6 right, but not Co's site).", "known_errors": "The search can miss a lower path or minimum. A second one, with other random starts and twice the effort, moved 5 of 58 random cases' barriers by over 0.1 eV: one down by 0.4 eV (53%), and four up by 8 to 14%. Another learned potential led DFT to a barrier over 0.1 eV lower in 2 of 27 (by 4 to 5%), and to such a deeper minimum in 1 of 28 (by 7% of its binding). Cells about twice as large moved 10 barriers by 0.05 eV on average (1.5% of their mean, but 45% of the smallest), and their binding energies by up to 7%, though the cases that depend most on the k-mesh weren't among them. In 4 cases VASP, on the same structures, differed by up to 0.02 eV in the barrier (at most 8%) and up to 0.13 eV in the binding energy (29% of that one).", "definitions": "A minimum counts if the guest has pulled none of the sheet's atoms from its place, or else only where no other was found. A landing is the lowest such one that an atom dropped from that side relaxed into, which can lie within the sheet, or at which the proposed paths stopped at over 2.3 Å from the middle on that side, if the way from there has the same top. A barrier is the path's top over that landing, so it leaves out the energy to get away again afterwards. The binding energy is the free atom's and the empty sheet's, less that of the deepest minimum that counts, which needn't lie on the path. A height is over the sheet's middle plane, as that lies about the atom. The solid metal is bcc Ta.", "doubts": ["Some of these results are doubtful; see the notes after them."], "empty_sheet": {"cell": "Mo21Te42", "unstrained_lattice_constant_A": 3.54, "faces_are_alike": true, "widest_straight_channel_radius_to_the_nuclei_A": 2.04, "cell_moment_muB": {"r²SCAN+rVV10": 0.0, "HSE06+rVV10": 0.0, "rev-vdW-DF2": 0.0, "RPBE": 0.0}, "highest_filled_and_lowest_empty_level_from_the_upper_vacuum_eV": {"r²SCAN+rVV10": [-5.07, -3.9], "HSE06+rVV10": [-5.31, -3.77]}}, "free_atom_moment_muB": {"r²SCAN+rVV10": 3.0, "HSE06+rVV10": 3.0, "rev-vdW-DF2": 3.0, "RPBE": 3.0}, "outcome": "A trap lies on the path, out of which the atom has to climb about 4.6 eV in r²SCAN+rVV10, more than the barrier from above. In r²SCAN+rVV10 the cell's moment is 5 μB at the upper landing and 3 at the top, so the barrier assumes that the spin changes freely on the way. In its deepest minimum the guest has opened a bond of the sheet, and pushed one Mo 1.7 Å from its site. That minimum still counts, as each atom keeps at least half of its bonds.", "energies": {"barrier_from_above_eV": {"r²SCAN+rVV10": 0.41, "HSE06+rVV10": 0.3, "rev-vdW-DF2": 0.27, "RPBE": 0.37}, "binding_energy_eV": {"r²SCAN+rVV10": 6.43, "HSE06+rVV10": 7.08, "rev-vdW-DF2": 6.23, "RPBE": 5.27}, "top_over_the_free_atom_eV": {"r²SCAN+rVV10": -2.03, "HSE06+rVV10": -2.11, "rev-vdW-DF2": -1.96, "RPBE": -1.3}, "top_over_the_deepest_minimum_eV": {"r²SCAN+rVV10": 4.4, "HSE06+rVV10": 4.98, "rev-vdW-DF2": 4.27, "RPBE": 3.97}, "deepest_minimum_over_the_solid_metal_eV": {"r²SCAN+rVV10": 1.87}, "top_over_the_solid_metal_eV": {"r²SCAN+rVV10": 6.27}}, "agreement": {"barrier_from_above": "The 4 functionals span 0.14 eV (34% of r²SCAN+rVV10's value), and agree on the sign.", "binding_energy": "The 4 functionals span 1.81 eV (28% of r²SCAN+rVV10's value), and agree on the sign.", "top_over_the_free_atom": "The 4 functionals span 0.81 eV (40% of r²SCAN+rVV10's value), and agree on the sign."}, "landing_from_above": {"height_A": 3.33, "nearest_neighbours_A": {"Te": [2.68, 2.68, 2.68], "Mo": [3.31]}, "guest_hirshfeld_moment_muB": 2.83, "guest_bader_charge_e": 0.6, "largest_move_of_a_sheet_atom_A": 0.16, "cell_moment_muB": {"r²SCAN+rVV10": 5.0, "HSE06+rVV10": 5.0, "rev-vdW-DF2": 5.0, "RPBE": 5.0}, "highest_filled_and_lowest_empty_level_from_the_upper_vacuum_eV": {"r²SCAN+rVV10": [-4.42, -3.81], "HSE06+rVV10": [-4.49, -3.65]}}, "deepest_minimum": {"height_A": 0.0, "nearest_neighbours_A": {"Mo": [2.65, 2.68, 2.87], "Te": [2.72, 2.72, 2.82, 2.82, 2.95, 2.95]}, "guest_hirshfeld_moment_muB": 0.13, "guest_bader_charge_e": 1.17, "sheet_bonds_opened": ["Mo–Te from 2.72 to 4.38 Å", "Mo–Te from 2.72 to 4.38 Å"], "sheet_bonds_made": ["Mo–Mo from 3.54 to 2.61 Å", "Mo–Mo from 3.54 to 2.60 Å", "Mo–Te from 4.46 to 2.84 Å", "Mo–Te from 4.46 to 2.84 Å"], "largest_move_of_a_sheet_atom_A": 1.7, "cell_moment_muB": {"r²SCAN+rVV10": 1.0, "HSE06+rVV10": 1.0, "rev-vdW-DF2": 1.0, "RPBE": 1.0}, "highest_filled_and_lowest_empty_level_from_the_upper_vacuum_eV": {"r²SCAN+rVV10": [-4.68, -4.27], "HSE06+rVV10": [-4.99, -4.29]}}, "top_of_the_path": {"height_A": 2.97, "nearest_neighbours_A": {"Te": [2.59, 2.63, 2.64], "Mo": [2.93]}, "guest_hirshfeld_moment_muB": 1.95, "guest_bader_charge_e": 0.76, "largest_move_of_a_sheet_atom_A": 0.44, "cell_moment_muB": {"r²SCAN+rVV10": 3.0, "HSE06+rVV10": 5.0, "rev-vdW-DF2": 3.0, "RPBE": 3.0}, "about_the_moments": "On the finer k-mesh r²SCAN+rVV10 gives the cell 5.0 μB, so these moments, and the splitting of any levels, come partly from the coarser one.", "highest_filled_and_lowest_empty_level_from_the_upper_vacuum_eV": {"r²SCAN+rVV10": [-4.14, -3.68], "HSE06+rVV10": [-4.43, -3.6]}, "energy_of_bending_the_sheet_alone_eV": 1.0}, "path": {"about": "From above to below, in r²SCAN+rVV10, without the finer mesh. Energies count from the landing from above, and the images' include the smearing's entropy.", "steps": [{"minimum_eV": 0.0, "height_A": 3.33, "nearest_neighbours_A": {"Te": [2.68, 2.68, 2.68], "Mo": [3.31]}}, {"hop": "climbed", "top_eV": 0.41, "images_height_A": [3.33, 2.97, 2.3, 1.64, 1.04, 0.44, 0.04, 0.01, 0.0], "images_eV": [0.0, 0.41, 0.07, -0.25, -1.84, -3.22, -4.04, -3.75, -4.15], "images_cell_moment_muB": [5.0, 3.0, 1.0, 1.0, 1.0, 1.0, 1.0, 1.0, 1.0], "its_dips_relaxed": [{"minimum_eV": -4.06, "height_A": -0.0, "nearest_neighbours_A": {"Mo": [2.54, 3.14, 3.16], "Te": [2.67, 2.67, 2.96, 2.96, 2.97, 2.97]}}]}, {"minimum_eV": -4.15, "height_A": 0.0, "nearest_neighbours_A": {"Mo": [2.65, 2.68, 2.87], "Te": [2.72, 2.72, 2.82, 2.82, 2.95, 2.95]}}, {"hop": "a copy of another by symmetry", "top_eV": 0.41, "images_height_A": [-0.0, -0.01, -0.04, -0.44, -1.04, -1.64, -2.3, -2.97, -3.33], "images_eV": [-4.15, -3.75, -4.04, -3.22, -1.84, -0.25, 0.07, 0.41, 0.0], "images_cell_moment_muB": [1.0, 1.0, 1.0, 1.0, 1.0, 1.0, 1.0, 3.0, 5.0], "its_dips_relaxed": [{"minimum_eV": -4.06, "height_A": 0.0, "nearest_neighbours_A": {"Mo": [2.54, 3.14, 3.16], "Te": [2.67, 2.67, 2.96, 2.96, 2.97, 2.97]}}]}, {"minimum_eV": 0.0, "height_A": -3.33, "nearest_neighbours_A": {"Te": [2.68, 2.68, 2.68], "Mo": [3.31]}}]}, "structures": {"about": "Cartesian positions in Å, from r²SCAN+rVV10, of the guest and of 24 of the sheet's atoms about its way.", "cell": [[15.928, 3.065, 0.0], [-10.619, 12.261, 0.0], [0.0, 0.0, 18.0]], "empty": ["Mo 0.00 2.04 0.00", "Te 1.77 1.02 1.80", "Te 1.77 1.02 -1.80", "Te 0.00 4.09 1.80", "Te 0.00 4.09 -1.80", "Mo 5.31 -1.02 0.00", "Mo 3.54 2.04 0.00", "Te 5.31 1.02 1.80", "Te 5.31 1.02 -1.80", "Te -3.54 -2.04 1.80", "Te -3.54 -2.04 -1.80", "Mo 0.00 -4.09 0.00", "Te 1.77 -5.11 1.80", "Te 1.77 -5.11 -1.80", "Mo -1.77 -1.02 0.00", "Te 0.00 -2.04 1.80", "Te 0.00 -2.04 -1.80", "Mo -3.54 2.04 0.00", "Te -1.77 1.02 1.80", "Te -1.77 1.02 -1.80", "Mo 3.54 -4.09 0.00", "Mo 1.77 -1.02 0.00", "Te 3.54 -2.04 1.80", "Te 3.54 -2.04 -1.80"], "landing_from_above": ["Ta 1.77 -1.02 3.42", "Mo -0.05 2.06 0.01", "Te 1.77 1.16 1.86", "Te 1.77 1.00 -1.72", "Te -0.02 4.12 1.79", "Te -0.01 4.08 -1.81", "Mo 5.35 -0.99 0.01", "Mo 3.58 2.06 0.01", "Te 5.33 1.04 1.82", "Te 5.31 1.02 -1.81", "Te -3.58 -2.04 1.79", "Te -3.53 -2.04 -1.81", "Mo 0.01 -4.14 0.01", "Te 1.77 -5.14 1.82", "Te 1.77 -5.11 -1.81", "Mo -1.81 -0.99 0.01", "Te -0.12 -2.11 1.86", "Te 0.02 -2.03 -1.72", "Mo -3.54 2.04 -0.01", "Te -1.80 1.03 1.82", "Te -1.77 1.02 -1.81", "Mo 3.53 -4.13 0.01", "Mo 1.77 -1.02 0.11", "Te 3.66 -2.11 1.86", "Te 3.52 -2.03 -1.72"], "deepest_minimum": ["Ta 0.36 -0.31 0.00", "Mo 0.04 2.35 0.00", "Te 1.78 1.25 1.88", "Te 1.78 1.25 -1.88", "Te 0.00 4.22 1.88", "Te 0.00 4.22 -1.88", "Mo 5.56 -1.32 0.00", "Mo 3.47 2.43 0.00", "Te 5.21 0.96 1.70", "Te 5.21 0.96 -1.70", "Te -3.74 -2.14 1.91", "Te -3.74 -2.14 -1.91", "Mo -0.03 -4.18 0.00", "Te 1.75 -5.11 1.83", "Te 1.75 -5.11 -1.83", "Mo -2.09 -1.34 0.00", "Te -0.16 -2.18 1.90", "Te -0.16 -2.18 -1.90", "Mo -3.55 2.01 0.00", "Te -1.72 0.92 1.69", "Te -1.72 0.92 -1.69", "Mo 3.52 -4.20 0.00", "Mo 3.23 -0.16 0.00", "Te 3.59 -2.14 1.79", "Te 3.59 -2.14 -1.79"], "top_of_the_path": ["Ta 1.69 -1.06 3.13", "Mo -0.07 2.06 0.03", "Te 1.79 1.26 1.89", "Te 1.76 0.99 -1.69", "Te -0.03 4.14 1.78", "Te -0.01 4.07 -1.80", "Mo 5.36 -0.99 0.01", "Mo 3.59 2.08 0.00", "Te 5.34 1.05 1.80", "Te 5.30 1.02 -1.82", "Te -3.63 -2.05 1.80", "Te -3.52 -2.04 -1.81", "Mo 0.00 -4.19 0.04", "Te 1.78 -5.16 1.84", "Te 1.77 -5.10 -1.80", "Mo -1.86 -0.97 0.04", "Te -0.33 -2.24 2.01", "Te 0.08 -2.00 -1.58", "Mo -3.53 2.05 -0.01", "Te -1.81 1.04 1.84", "Te -1.77 1.01 -1.80", "Mo 3.53 -4.16 0.03", "Mo 1.88 -0.96 0.21", "Te 3.75 -2.14 1.89", "Te 3.51 -2.04 -1.69"]}, "notes_on_the_results": {"doubts": ["The top is a crossing of two electronic states, and not a smooth saddle. Other functionals would put that crossing elsewhere, so their single points there are probably too low."]}, "run_times": ["relaxation with r²SCAN+rVV10 in our DFT code (3 atoms): 9 s on 8 vCPUs (AMD EPYC).", "starting structures, relaxed by the learned potential PET-MAD-S 1.6 (63 atoms): 33 s on 4 vCPUs (AMD EPYC).", "r²SCAN+rVV10 relaxations in our DFT code, with searches for lower electronic states, 9 runs (63 to 64 atoms): 117 to 1,305 s each on 16 vCPUs (AMD EPYC, Intel Xeon).", "a search for resting places and paths, by the learned potential PET-MAD-S 1.6 (64 atoms): 3,307 s on 8 vCPUs (AMD EPYC).", "r²SCAN+rVV10 climbing elastic band in our DFT code, with a search for lower electronic states at its top (64 atoms): 4,138 s on 16 vCPUs (Intel Xeon).", "single points in our DFT code, with searches for lower electronic states, by r²SCAN+rVV10, rev-vdW-DF2, RPBE, 6 runs (1 to 64 atoms): 84 to 1,705 s each on 16 vCPUs (AMD EPYC, Intel Xeon, Intel Xeon 6975P-C).", "HSE06+rVV10 single point in our DFT code, started from r²SCAN+rVV10's, with searches for lower electronic states, 5 runs (1 to 64 atoms): 16 to 95 s each on one H200.", "single points in our DFT code, with searches for lower electronic states, by r²SCAN+rVV10 (63 atoms): 225 s on 16 vCPUs (AMD EPYC).", "r²SCAN+rVV10 relaxation of the solid metal in our DFT code (1 atoms): 20 s on 8 vCPUs (AMD EPYC)."]}